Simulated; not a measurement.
{"formula": "Cs3PaTe4", "space_group": "Cmmm", "property": "effective masses", "method": {"name": "r²SCAN+rVV10 without spin–orbit coupling or phonons, as the bare bands' conductivity masses, averaged over each edge's carriers at 300 K", "program": "The DFT code and BoltzTraP2 26.3.1"}, "notes": ["A carrier's mass is the harmonic mean over directions.", "The distance to the next band is the least at one k-point, among the states within 0.1 eV of the edge.", "Values are capped at 50 mₑ. A heavier mass is only rough, and the interpolation's noise can make it far too light.", "In reality an actinide's 5f bands are much changed by spin–orbit coupling and by correlation, which are left out, so the figures for any edge that is made of them are only a rough guide.", "Coordinates of k are in the reciprocal axes of the conventional cell.", "The remaining notes are on the crystal's structure and ground state.", "Few compounds of Pa have been made, so a missing competing phase is likelier than usual.", "The ground state's two gaps alone don't show whether spin–orbit coupling has inverted the bands.", "Without spin–orbit coupling, a narrow gap in r²SCAN+rVV10 of a compound of Sb, Te, Hg or Tl can be too wide as well as too narrow.", "With spin–orbit coupling a gap in r²SCAN+rVV10 is usually too narrow, unless the bands are inverted, so it needn't be nearer the real one than the gap without."], "caution": "Some of these results are doubtful; see the notes after them.", "structure": {"cell": {"a": 10.778, "b": 14.625, "c": 4.716}, "sites": [["Cs", "2a", 0, 0, 0], ["Cs", "4f", 0.25, 0.25, 0.5], ["Pa", "2b", 0.5, 0, 0], ["Te", "4h", 0.3108, 0, 0.5], ["Te", "4i", 0, 0.3008, 0]], "relaxed_in": "r²SCAN+rVV10", "starting_structure": "a calculated one from the Alexandria database"}, "values": {"electron_mass_mₑ": 7.5, "electron_masses_by_direction_mₑ": {"along c": 2.6, "along a": "over 50", "along b": "over 50"}, "electron_density_of_states_mass_mₑ": 11, "effective_density_of_conduction_states_at_300_K_per_cm3": 9.7e+20, "conduction_bottom_at": "zone-boundary point k = (0.5, 0.5, 0.5)", "distance_to_the_next_conduction_band_eV": 0.0, "hole_mass_mₑ": 0.84, "hole_masses_by_direction_mₑ": {"along c": 0.73, "along b": 0.78, "along a": 1.1}, "hole_density_of_states_mass_mₑ": 0.79, "effective_density_of_valence_states_at_300_K_per_cm3": 1.8e+19, "valence_top_at": "zone-boundary point k = (0, 1, 0)", "distance_to_the_next_valence_band_eV": 0.3}, "ground_state": {"method": "r²SCAN+rVV10", "program": "dft", "energy_above_hull_meV_per_atom": 49, "magnetic_order": "none"}, "notes_on_the_results": {"notes": ["Electrons, whose edge lies at the zone-boundary point k = (0.5, 0.5, 0.5): 2.64 mₑ along c, 53 along a and over 1400 along b, with a harmonic mean of 7.54. Their density-of-states mass, with all bands and valleys, is 11.4 mₑ. At the edge's own wavevector, the next band lies 0.03 eV higher. Among the states within 0.1 eV of the edge, that vertical distance falls to zero.", "The remaining notes are on the crystal's structure and ground state.", "Another structure of this formula, one built by analogy with a form of Na₃PaTe₄, in space group P2/c, lies 46 meV per atom below the crystal."], "on_the_method": {"known_error": "We have no test on bands as narrow as its electrons', whose masses depend strongly on the functional, and whose real carriers often hop as small polarons."}}, "run_times": {"this_property": ["r²SCAN+rVV10 single point with band energies, 2 runs (8 atoms, 72 k-points): 14 s (bands at 1 k-point) and 27 s (bands at 33 k-points) on 4 vCPUs (Intel Xeon).", "r²SCAN+rVV10 single point with band energies, 4 runs (8 atoms, 72 k-points): from 11 s to 44 s (both of those: bands at 320 k-points) on 16 vCPUs, summing to 88 s.", "BoltzTraP2, band interpolation and Boltzmann transport (8 atoms, 6 bands, 411 irreducible k-points): 5 s on 4 vCPUs (AMD EPYC).", "Together these used 27 vCPU-minutes."]}}